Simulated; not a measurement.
{"formula": "Ca4N2Se", "space_group": "Cmcm", "property": "large polarons", "method": {"name": "r²SCAN, by Fröhlich's model and Feynman's solution of it, from the band masses, the Born charges and the vibrations at Γ", "program": "dft", "known_error": "In our tests on six simple semiconductors and halides, the electrons' coupling lay within 20% of the value that follows from measurements in five (listed by Devreese, arXiv:cond-mat/0004497) and was half of it in CuCl (whose measured phonon we took from memory), and holes, edges of d or f bands and compounds of Pb, Bi or Po weren't tested."}, "notes": ["Spin–orbit coupling is left out. Where an edge is made of the levels of Se, other than s levels, it can change that carrier's mass severalfold, and the other values change with the mass.", "Masses are in electron masses, at the polar phonons' energy from each band edge, and α is the Fröhlich coupling. The model leaves out short-range forces, which can trap a carrier whatever its α.", "Here k is in the reciprocal vectors of the cell that is given.", "The remaining notes are on the crystal's structure and ground state.", "The gap in r²SCAN is typically 20 to 30% too narrow, by our tests."], "caution": "Some of these results are doubtful; see the notes after them.", "structure": {"cell": {"a": 3.726, "b": 12.219, "c": 12.126}, "sites": [["Ca", "4a", 0, 0, 0], ["Ca", "4c", 0, 0.4363, 0.25], ["Ca", "8f", 0, 0.2626, 0.6007], ["N", "8f", 0, 0.3629, 0.0684], ["Se", "4c", 0, 0.1111, 0.25]], "relaxed_in": "r²SCAN", "starting_structure": "a calculated one from the Alexandria database"}, "values": {"electron_frohlich_coupling": 1.51, "electron_polaron_binding_meV": 65, "electron_polaron_mass_m_e": 0.58, "hole_frohlich_coupling": 2.88, "hole_polaron_binding_meV": 129, "hole_polaron_mass_m_e": 3.4, "mean_longitudinal_polar_phonon_meV": 43}, "ground_state": {"method": "r²SCAN", "program": "dft", "energy_above_hull_meV_per_atom": 42, "magnetic_order": "none"}, "notes_on_the_results": {"notes": ["ε∞ is 5.89 and ε₀ is 23.0, and 1/ε∞ − 1/ε₀, as a mean over directions, is 0.123. The longitudinal polar modes that screen most lie between 17 and 63 meV. One mean stands for them only roughly.", "Electrons, at Γ: the conductivity mass is 0.44, and α uses ⟨√m⟩² = 0.44. Summed over the polar modes, α is 1.51, and with a mean phonon of 43 meV the length √(ħ/2mω) is 14.3 Å. The polaron is bound by 65.5 meV, and its mass is 0.58.", "Holes, at the zone-boundary point k = (0, 1, 0): the conductivity mass is 1.3, and α uses ⟨√m⟩² = 1.7. Summed over the polar modes, α is 2.88, and with a mean phonon of 43 meV the length √(ħ/2mω) is 7.2 Å. The polaron is bound by 129 meV, and its mass is 3.4. With the band's anisotropy, the coupling is taken to add to the polaron's mass as α = 4.13 would in a round band. By direction and band, the masses run from about 0.53 to 4.3 or more, so one mass stands for them only roughly.", "With so narrow a calculated gap, ε∞ and a light band's mass can be far off, and the polarons' values with them."]}, "run_times": {"this_property": ["r²SCAN DFPT Γ-point phonons, permittivity and Born charges with their ground state (14 atoms, 80 k-points, further k-points of its own for the field's response): 57 s on 16 vCPUs (AMD EPYC).", "r²SCAN single point with band energies, 2 runs (14 atoms, 40 k-points, bands at 56 k-points): 7 to 9 s each on 16 vCPUs (AMD EPYC).", "Together these used 19 vCPU-minutes."]}}